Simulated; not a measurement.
{"formula": "Zr3RuCu2", "space_group": "P4/mmm", "property": "orbital make-up of the electronic states", "method": {"name": "r²SCAN, with Löwdin's projections of the states", "program": "our DFT code", "known_error": "In our tests on 61 crystals, our DFT code and VASP agreed within 0.05 eV on a centre and 1 point on a share nine times in ten, but another choice of orbitals often changes a share by 10 to 60% of itself, and typically moves a centre by 0.1 eV, or by 0.3 for an early metal's d and 0.7 for a metal's p."}, "notes": ["Our DFT code projects the states on free atoms' orbitals, made orthogonal by Löwdin's method, and our own script averages over energy, so counts and shares are approximate.", "A shell's centre is the mean energy of the middle 80% of its filled states, over all its element's atoms, and its marks are the means around their 10% and 90% points. Its count includes its share of the bonds, so a formally empty shell has one too.", "Energies are from the Fermi level, and states are counted down to −12 eV, or −17 for Zr 4d. A shell may have gaps between its marks, so its centre is a mean and needn't be a level. Weight in a distant band can pull a mark far out, and the centre too.", "Densities of states are of both spins, and are converged to about 5%, except beside narrow peaks and in dips. Those at the Fermi level are averaged over about 0.1 eV, so beside a steep edge they take in its tail.", "The rest of the states lies in shells that aren't named, such as most elements' outer s, or in no orbital, as between the atoms. Most metals' empty p shells aren't projected on, so their neighbours' counts and shares take in part of that weight.", "The remaining notes are on the crystal's structure and ground state.", "r²SCAN can give a metal moments that are too large, or that the real one lacks, and can choose the wrong order."], "caution": "The crystal's structure or ground state is in some doubt; see the notes after the results.", "values": {"filled_shells": {"Zr 4d": {"electrons_per_atom": 3.1, "centre_eV": -2.28, "lower_mark_eV": -4.4, "upper_mark_eV": -0.3}, "Ru 4d": {"electrons_per_atom": 7.4, "centre_eV": -2.76, "lower_mark_eV": -4.1, "upper_mark_eV": -1.6}, "Cu 3d": {"electrons_per_atom": 9.6, "centre_eV": -3.38, "lower_mark_eV": -4.0, "upper_mark_eV": -2.4}}, "states_at_the_fermi_level_per_eV_per_atom": 0.61, "mean_states_per_eV_per_atom_in_ranges_from_the_fermi_level": {"−1.5 to 0 eV": 0.66, "−0.3 to 0 eV": 0.82, "0 to 0.3 eV": 0.62, "0 to 1.5 eV": 0.83}, "shares_at_the_fermi_level_percent": {"Zr 4d": 66, "Ru 4d": 9, "Cu 3d": 8, "the rest": 17}, "states_at_the_fermi_level_per_eV_per_atom_of_its_element": {"Zr 4d": 0.8, "Ru 4d": 0.34, "Cu 3d": 0.14}}, "structure": {"cell": {"a": 3.27, "c": 9.728}, "sites": [["Zr", "1a", 0, 0, 0], ["Zr", "2g", 0, 0, 0.3333], ["Ru", "1d", 0.5, 0.5, 0.5], ["Cu", "2h", 0.5, 0.5, 0.1727]], "relaxed_in": "r²SCAN", "starting_structure": "a calculated one from the Alexandria database"}, "ground_state": {"method": "r²SCAN", "program": "our DFT code", "energy_above_hull_meV_per_atom": 47, "magnetic_order": "ferromagnetic", "kind_of_order_is_decided_in_this_method": false}, "notes_on_the_results": {"notes": ["Within 1.5 eV of the Fermi level the density of states, per eV and atom and averaged over about 0.1 eV, is highest (1.25) at +1.40 eV. Within 1.5 eV of the Fermi level it is lowest (0.49) at −1.45 eV.", "The remaining notes are on the crystal's structure and ground state.", "The magnetic order is undecided, since the lowest states are too close to rank with confidence."]}, "run_times": {"this_property": ["Our DFT code, r²SCAN single point with density of states (6 atoms, 484 k-points, 2,800-point k-mesh for the density of states, spin-polarised): 23 s on 16 vCPUs (Intel Xeon)."]}}